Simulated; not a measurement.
{"formula": "K2Se", "space_group": "Fm-3m", "property": "relaxed structure and ground state", "method": {"name": "vdW-DF3-opt2", "program": "VASP 6.6.1", "in_general": "The crystal is relaxed with density functional theory in VASP, a plane-wave PAW code, using vdW-DF3-opt2, a nonlocal van der Waals functional, with spin. DFT starts from a learned potential's guess (PET-MAD or PET-OMat) where that lies near the starting structure, and from the starting structure too where the guess goes far. A few collinear magnetic orders are tried wherever a moment survives, and the relaxation keeps the starting symmetry unless such an order lowers it. All this is at 0 K, for perfectly ordered crystals, without zero-point energy, spin–orbit coupling or a Hubbard U. VASP gives the energies, forces and stresses, and our own optimiser moves the atoms and the cell, with the stress corrected for the finite cutoff."}, "values": {"volume_Å3_per_atom": 36.85, "density_g_per_cm3": 2.36, "formation_energy_eV_per_atom": -1.138, "band_gap_eV": 1.98, "least_direct_gap_eV": 2.13, "magnetic_order": "none"}, "structure": {"cell": {"a": 7.618}, "sites": [["K", "8c", 0.25, 0.25, 0.25], ["Se", "4a", 0, 0, 0]], "relaxed_in": "vdW-DF3-opt2", "starting_structure": "a measured one from the Crystallography Open Database", "before_relaxation": {"space_group": "Fm-3m", "cell": {"a": 7.676}, "sites": [["K", "8c", 0.25, 0.25, 0.25], ["Se", "4a", 0, 0, 0]]}}, "measured": ["Measured at an unlisted temperature: a = 7.676 Å (Zintl et al., Zeitschrift für Elektrochemie und angewandte physikalische Chemie 40, 588, 1934; COD 1011376). Cells that old were often given in kX units, and so may be 0.2% too short. The relaxed volume is 2.2% smaller."], "notes_on_the_results": {"notes": ["Relaxed K₂Se: space group Fm-3m, 3 atoms in the primitive cell, 36.85 Å³ per atom, 2.36 g/cm³", "Neighbours: K has 4 Se at 3.30 Å [KSe₄ tetrahedron]. Se has 8 K at 3.30 Å [SeK₈ cube]. The shortest K–K distance is 3.81 Å.", "Formation energy: −1.138 eV per atom, from bcc K (space group Im-3m) and trigonal Se (space group P3_121).", "Magnetism: no moments survive from a start with parallel spins.", "Band gap (vdW-DF3-opt2): 1.98 eV, indirect, from X to Γ. The least direct gap is 2.13 eV, at Γ."]}, "run_times": {"this_calculation": ["VASP, vdW-DF3-opt2 single point (3 atoms, 4×4×4 k-mesh, spin-polarised, light settings): 9 s on 16 vCPUs (AMD EPYC).", "The learned potential PET-OMat, finite-difference Hessian to precondition DFT's relaxation, 2 runs (3 atoms): 10 to 11 s each on 4 vCPUs (AMD EPYC).", "VASP, vdW-DF3-opt2 relaxation, 2 runs (3 atoms, 3 steps): 19 s (6×6×6 k-mesh) and 59 s (4×4×4 k-mesh) on 16 vCPUs.", "VASP, vdW-DF3-opt2 single point with band energies (3 atoms, 5×5×5 k-mesh, bands at 41 k-points): 33 s on 16 vCPUs (Intel Xeon).", "Together these used 33 vCPU-minutes."]}}